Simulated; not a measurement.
{"film": "amorphous Zr₂Al₂O₇", "guest": "Cr", "method": "Plane-wave PAW DFT in our DFT code, at Γ, in fixed periodic cells with one added atom of the guest. Many starts were proposed by a learned potential, and r²SCAN found every structure here, with a cutoff of 330 eV, coarse grids and a held total spin. Energies are single points at those structures, with a free spin and the program's search for lower electronic states, in r²SCAN, r²SCAN+rVV10 and PBEsol at 570 eV, and in HSE06 and DD-PBE0 at 510 eV. (The cutoffs are smooth, and the program's warnings quote their upper ends, 10% higher.) Another method may prefer another site, spin or path than r²SCAN's. DD-PBE0 is PBE0 with 1/ε∞ of exact exchange, here 0.26. A full shell with a wide gap was tested for a magnetic state only in r²SCAN. There is no spin–orbit coupling, and no thermal or zero-point term. A cell's highest filled and lowest empty Kohn–Sham levels are given where they lie at the guest, shifted for its images, which can put them outside the gap.", "cells": "The film is modelled by 6 periodic cells, with no surface, which were chosen from 8 for a low energy and a wide gap. First the learned potential PET-MAD-S 1.6 quenched them from the melt at a median rate of about 60 K/ps, with springs to keep hot anions from pairing. r²SCAN, in an earlier build of our DFT code, then aged each by keeping whichever of over 100 local disturbances lowered it, and r²SCAN+rVV10 relaxed it to zero stress. This record uses 2 of them.", "check_against_measurements": "We found no measured energy of solution or charge level to check these against. Ten ions' bonds in silica, two silicate glasses and As₂Se₃ were a mean of 3.7% from those in X-ray absorption, and mostly too long, which missed our mark of 3%. The measured ions have compensating charges nearby, which these lack, and six are in a glass of another composition.", "known_errors": "Cells scatter by a median 0.14 eV, and in 10 trials another seed's first search moved the stablest energy by a mean of 0.15 eV (each about 6% of a typical one), and at worst by 0.65 eV. In cells four times as large, 9 energies at charge +1 moved by a mean of 0.02 eV (about 1%), 16 at +2 by 0.10 eV (2%), and 10 at higher charges by 0.25 eV (5%), and at worst by 0.53 eV. About a tenth of charged sites have a potential that is centred away from the guest, and can be further off. VASP's r²SCAN, at the same structures, differed from 21 energies of solution by a mean of 0.04 eV (1.5%). A search twice as hard found a site over 0.1 eV lower for 16 of 81 charges, and ended that much higher for 3. Real films have rarer and deeper sites, and other defects, than a few small cells do, and their density may differ.", "film_alone": {"atoms_in_a_cell": {"Al": 20, "O": 70, "Zr": 20}, "density_g_per_cm3": 4.74, "r²SCAN_permittivity_at_Γ_as_a_median_of_three_cells": {"static": 15.85, "optical": 3.91}, "gap_at_Γ_eV": {"r²SCAN": 4.27, "r²SCAN+rVV10": 4.26, "PBEsol": 3.74, "HSE06": 5.4, "DD-PBE0": 6.26}}, "definitions": "An energy of solution is that of moving one atom from its own crystal (antiferromagnetic bcc Cr, relaxed in each semilocal method on a dense mesh), or from the vacuum, to the lowest site found in a cell. Any electrons go to or from the middle of that method's gap. A real contact sets another Fermi level, and each eV higher adds the charge × 1 eV, so a negative energy needn't mean that the metal dissolves. A charge is the whole cell's, and needn't be the guest's oxidation state. Its images are corrected by Kumagai and Oba's scheme. Charges from 0 to +4 were tried. A learned potential relaxed over 100 starts in a cell, in its voids and its bonds, and at each charge r²SCAN relaxed the lowest few and some others. In cell 1 r²SCAN also started from low sites found there for Ir, W and Pt. In cell 2 r²SCAN also started from low sites found there for Sn, Ti and Ag. The guest replaces no atom, so a slow reaction with the film could end lower. A charge has values only if r²SCAN leaves no loose electron, hole or spin in the film in at least half of the cells, though the film's own bonds may take up or give a pair of electrons. A level under 0 or over the gap lies in a band. Two of the film's atoms count as bonded up to 0.33 Å over their covalent radii's sum, unless both are Si, Ge, B or P and they share two or more N, O or C neighbours. A bond is listed as broken or made only if their distance also changes by over 0.5 Å, and a metal's contacts with metals, Si or Ge aren't listed.", "stablest_charge_at_mid-gap": {"r²SCAN": "+3", "r²SCAN+rVV10": "+3", "PBEsol": "+3", "HSE06": "+3", "DD-PBE0": "+3"}, "its_mean_energy_of_solution_eV": {"from_its_crystal": {"r²SCAN": -1.07, "r²SCAN+rVV10": -1.21, "PBEsol": -0.29}, "from_the_free_atom": {"r²SCAN": -4.56, "r²SCAN+rVV10": -4.95, "PBEsol": -5.03, "HSE06": -4.6, "DD-PBE0": -4.68}}, "references'_moments_μB": {"the_free_atom": 6.0, "an_atom_of_its_crystal": {"r²SCAN": 2.4, "r²SCAN+rVV10": 2.4, "PBEsol": 0.0}}, "mean_charge_levels_over_the_valence_edge_eV": {"r²SCAN": {"+4/+3": 0.38, "+3/+2": 2.61, "+2/+1": 3.3, "+1/0": 3.63}, "r²SCAN+rVV10": {"+4/+3": 0.38, "+3/+2": 2.6, "+2/+1": 3.29, "+1/0": 3.62}, "PBEsol": {"+4/+3": 0.59, "+3/+2": 2.34, "+2/+1": 2.85, "+1/0": 3.32}, "HSE06": {"+4/+3": 0.73, "+3/+2": 3.19, "+2/+1": 4.22, "+1/0": 4.53}, "DD-PBE0": {"+4/+3": 1.14, "+3/+2": 3.63, "+2/+1": 4.7, "+1/0": 5.0}}, "methods_agree_on": {"the_stablest_charge": true, "the_sign_from_its_crystal": true, "the_sign_from_the_free_atom": true}, "by_charge": {"0": {"mean_from_its_crystal_eV": {"r²SCAN": 2.07, "r²SCAN+rVV10": 1.91, "PBEsol": 2.61}, "mean_from_the_free_atom_eV": {"r²SCAN": -1.42, "r²SCAN+rVV10": -1.84, "PBEsol": -2.14, "HSE06": -0.75, "DD-PBE0": -0.76}, "r²SCAN_lowest_sites": {"cell 1": {"from_its_crystal_eV": 2.32, "film's_bonds_changed": {"broken": {"Zr–O": 3}, "made": {"Al–O": 1, "Zr–O": 3}}, "neighbours_Å": "O 1.96, O 1.98, O 2.01, O 2.02, O 2.35, Zr 2.68", "guest's_Bader_charge_e": 0.99, "cell's_moment_μB": 2.0, "guest's_Hirshfeld_moment_μB": 2.78, "highest_filled_level": {"over_the_film's_valence_edge_eV": 3.51, "share_on_the_guest": 0.11}, "atoms_within_3.6_Å_of_the_guest_xyz": "O -0.07 -0.23 1.95; O 0.10 0.79 -1.81; O -1.41 1.43 0.12; O 1.48 -1.26 -0.55; O 1.20 1.99 0.33; Zr 2.23 0.82 -1.23; Al -2.73 -0.17 -0.11; O -0.66 -1.69 -2.08; Zr -1.22 1.67 2.16; Zr -1.48 -1.96 1.81; Zr -0.22 2.82 -1.21; O -2.58 -0.11 1.75; Al -1.09 -0.10 -2.94; Al 1.33 -0.94 2.71; O -2.80 -0.02 -1.96; O 2.55 0.36 2.34; Zr 1.34 -2.05 -2.54"}, "cell 2": {"from_its_crystal_eV": 1.82, "film's_bonds_changed": {"broken": {"Zr–O": 3}, "made": {"Al–O": 1, "Zr–O": 3}}, "neighbours_Å": "O 2.08, O 2.09, O 2.13, O 2.23", "guest's_Bader_charge_e": 1.14, "cell's_moment_μB": 4.0, "guest's_Hirshfeld_moment_μB": 3.98, "highest_filled_level": {"over_the_film's_valence_edge_eV": 3.14, "share_on_the_guest": 0.64}, "atoms_within_3.6_Å_of_the_guest_xyz": "O -1.79 -1.07 -0.01; O 0.59 1.87 -0.74; O -0.79 1.22 1.55; O 1.35 -1.73 0.42; O -0.18 0.43 -2.68; Al -0.18 2.74 0.88; Zr 1.16 -2.03 -1.69; O -0.29 -1.20 2.91; Al -3.17 0.03 -0.16; O 2.41 -0.40 -2.04; O -2.68 1.23 -1.36; Zr -1.08 2.33 -2.10; Al 1.53 1.05 -2.78; Zr -1.87 0.16 2.81; O -0.65 -2.07 -2.65; O 3.18 1.31 0.39; Al 2.96 -1.38 1.21; O 2.49 -0.30 2.46; O 1.59 2.92 1.28"}}}, "+1": {"mean_from_its_crystal_eV": {"r²SCAN": 0.57, "r²SCAN+rVV10": 0.42, "PBEsol": 1.16}, "mean_from_the_free_atom_eV": {"r²SCAN": -2.92, "r²SCAN+rVV10": -3.33, "PBEsol": -3.58, "HSE06": -2.59, "DD-PBE0": -2.62}, "r²SCAN_lowest_sites": {"cell 1": {"from_its_crystal_eV": 0.78, "charge_correction_in_that_eV": 0.1, "film's_bonds_changed": {"broken": {"Zr–O": 2}, "made": {"Al–O": 1, "Zr–O": 2}}, "neighbours_Å": "O 1.97, O 1.97, O 1.99, O 2.02, O 2.31, Zr 2.59", "guest's_Bader_charge_e": 1.25, "cell's_moment_μB": 3.0, "guest's_Hirshfeld_moment_μB": 2.95, "highest_filled_level": {"over_the_film's_valence_edge_eV": 2.8, "share_on_the_guest": 0.28}, "atoms_within_3.6_Å_of_the_guest_xyz": "O -0.16 -0.32 1.94; O 0.04 0.81 -1.80; O 1.43 -1.28 -0.54; O -1.51 1.33 0.14; O 1.08 2.00 0.40; Zr 2.15 0.85 -1.17; O -0.73 -1.67 -1.94; Al -2.84 -0.07 -0.08; Zr -1.32 1.63 2.20; Zr -0.32 2.81 -1.16; Al -1.17 -0.11 -2.89; Al 1.23 -0.98 2.77; Zr -1.60 -1.99 1.92; O -2.66 -0.13 1.80; O -2.69 -1.92 0.08; O 2.44 0.33 2.40; O -2.90 0.01 -1.92; Zr 1.25 -2.10 -2.49"}, "cell 2": {"from_its_crystal_eV": 0.36, "charge_correction_in_that_eV": 0.14, "film's_bonds_changed": {"broken": {"Al–O": 1, "Zr–O": 3}, "made": {"Al–O": 1, "Zr–O": 3}}, "neighbours_Å": "O 1.97, O 1.99, O 2.04, O 2.06, O 2.52", "guest's_Bader_charge_e": 1.45, "cell's_moment_μB": 3.0, "guest's_Hirshfeld_moment_μB": 3.47, "atoms_within_3.6_Å_of_the_guest_xyz": "O 0.86 1.72 -0.42; O -1.54 -1.25 0.22; O -0.51 0.94 1.73; O 0.12 0.05 -2.06; O 1.57 -1.87 0.61; Al 0.10 2.54 1.19; O -2.42 1.04 -1.08; Zr -0.83 2.18 -1.82; Al -2.96 -0.15 0.12; Zr 1.47 -2.28 -1.45; Al 1.78 0.79 -2.46; O 2.70 -0.64 -1.76; O -0.34 -2.34 -2.42; Zr -1.61 -0.10 3.07; O -0.01 -1.43 3.19; O -0.89 3.41 -0.07"}}}, "+2": {"mean_from_its_crystal_eV": {"r²SCAN": -0.6, "r²SCAN+rVV10": -0.74, "PBEsol": 0.18}, "mean_from_the_free_atom_eV": {"r²SCAN": -4.09, "r²SCAN+rVV10": -4.49, "PBEsol": -4.56, "HSE06": -4.12, "DD-PBE0": -4.18}, "r²SCAN_lowest_sites": {"cell 1": {"from_its_crystal_eV": -0.25, "charge_correction_in_that_eV": 0.41, "film's_bonds_changed": {"broken": {"Zr–O": 3}, "made": {"Al–O": 1, "Zr–O": 2}}, "neighbours_Å": "O 1.96, O 1.98, O 1.98, O 1.99, O 2.25, O 2.59", "guest's_Bader_charge_e": 1.42, "cell's_moment_μB": 4.0, "guest's_Hirshfeld_moment_μB": 3.34, "highest_filled_level": {"over_the_film's_valence_edge_eV": 1.92, "share_on_the_guest": 0.7}, "atoms_within_3.6_Å_of_the_guest_xyz": "O -0.13 -0.32 1.93; O 1.54 -1.10 -0.56; O -1.44 1.35 0.16; O 0.13 0.83 -1.80; O 1.25 1.84 0.32; O -0.66 -1.63 -1.91; Al -2.78 -0.03 -0.07; Zr 2.32 0.94 -1.27; Zr -1.30 1.64 2.23; Al -1.10 -0.10 -2.88; Zr -0.25 2.82 -1.23; O -2.56 -1.86 0.08; O -2.61 -0.11 1.82; Zr -1.56 -1.99 1.94; Al 1.27 -0.98 2.77; O -2.84 0.03 -1.91; O 2.48 0.32 2.43; Zr 1.30 -2.09 -2.49"}, "cell 2": {"from_its_crystal_eV": -0.95, "charge_correction_in_that_eV": 0.38, "film's_bonds_changed": {"broken": {"Al–O": 1, "Zr–O": 3}, "made": {"Al–O": 1, "Zr–O": 3}}, "neighbours_Å": "O 1.97, O 1.99, O 2.04, O 2.06, O 2.52", "guest's_Bader_charge_e": 1.46, "cell's_moment_μB": 4.0, "guest's_Hirshfeld_moment_μB": 3.47, "highest_filled_level": {"over_the_film's_valence_edge_eV": 1.54, "share_on_the_guest": 0.73}, "atoms_within_3.6_Å_of_the_guest_xyz": "O 0.88 1.72 -0.42; O -1.54 -1.24 0.22; O -0.51 0.95 1.74; O 0.11 0.07 -2.05; O 1.57 -1.87 0.60; Al 0.11 2.55 1.20; O -2.43 1.05 -1.07; Al -2.95 -0.13 0.14; Zr -0.83 2.19 -1.81; Al 1.77 0.81 -2.42; Zr 1.51 -2.32 -1.46; O 2.71 -0.65 -1.76; O -0.30 -2.34 -2.40; Zr -1.60 -0.09 3.08; O 0.01 -1.42 3.20; O -0.86 3.43 -0.07"}}}, "+3": {"mean_from_its_crystal_eV": {"r²SCAN": -1.07, "r²SCAN+rVV10": -1.21, "PBEsol": -0.29}, "mean_from_the_free_atom_eV": {"r²SCAN": -4.56, "r²SCAN+rVV10": -4.95, "PBEsol": -5.03, "HSE06": -4.6, "DD-PBE0": -4.68}, "r²SCAN_lowest_sites": {"cell 1": {"from_its_crystal_eV": -0.54, "charge_correction_in_that_eV": 0.9, "film's_bonds_changed": {"broken": {"Zr–O": 1}, "made": {"Al–O": 1}}, "neighbours_Å": "O 1.92, O 1.92, O 1.96, O 1.99, O 2.01, O 2.08", "guest's_Bader_charge_e": 1.8, "cell's_moment_μB": 3.0, "guest's_Hirshfeld_moment_μB": 2.62, "highest_filled_level": {"over_the_film's_valence_edge_eV": 0.27, "share_on_the_guest": 0.67}, "lowest_empty_level": {"over_the_film's_valence_edge_eV": 3.24, "share_on_the_guest": 0.39}, "atoms_within_3.6_Å_of_the_guest_xyz": "O -1.85 -0.50 -0.10; O -0.25 0.47 -1.85; O -0.03 -0.55 1.88; O 1.06 -1.64 -0.36; O 1.76 0.87 -0.42; O -0.35 1.88 0.82; Al 0.91 -2.00 1.40; Al 0.41 1.28 2.38; Zr 0.35 2.45 -1.34; Zr -2.30 0.59 -1.90; O 2.16 0.97 2.19; Zr 3.02 -0.82 -1.10; Zr -2.14 -2.10 1.41; O -1.73 2.56 -1.29; O -0.30 -3.19 1.41; O -0.28 -1.91 -2.97"}, "cell 2": {"from_its_crystal_eV": -1.61, "charge_correction_in_that_eV": 0.67, "film's_bonds_changed": {"broken": {"Al–O": 2, "Zr–O": 8}, "made": {"Al–O": 3, "Zr–O": 8}}, "neighbours_Å": "O 1.91, O 1.93, O 2.02, O 2.05, O 2.07, O 2.13", "guest's_Bader_charge_e": 1.88, "cell's_moment_μB": 3.0, "guest's_Hirshfeld_moment_μB": 2.71, "highest_filled_level": {"over_the_film's_valence_edge_eV": 0.29, "share_on_the_guest": 0.68}, "lowest_empty_level": {"over_the_film's_valence_edge_eV": 3.37, "share_on_the_guest": 0.6}, "atoms_within_3.6_Å_of_the_guest_xyz": "O 0.94 1.05 -1.28; O -1.31 1.35 0.46; O 1.09 0.29 1.68; O 1.62 -1.20 -0.34; O -0.70 -1.52 1.21; O -1.44 -0.10 -1.57; Al -2.49 1.11 -0.83; Zr 0.62 -2.87 0.46; Zr 2.72 0.12 -1.84; Zr 0.22 -1.13 3.16; Zr 3.12 -0.74 1.18; Al 1.18 2.64 -1.92; O 3.24 1.22 0.43; Zr -1.76 1.99 2.28; Al -1.29 -0.63 -3.21; Zr 1.94 2.14 2.11"}}}, "+4": {"mean_from_its_crystal_eV": {"r²SCAN": 0.68, "r²SCAN+rVV10": 0.54, "PBEsol": 1.0}, "mean_from_the_free_atom_eV": {"r²SCAN": -2.8, "r²SCAN+rVV10": -3.2, "PBEsol": -3.75, "HSE06": -2.64, "DD-PBE0": -2.69}, "r²SCAN_lowest_sites": {"cell 1": {"from_its_crystal_eV": 1.14, "charge_correction_in_that_eV": 1.59, "film's_bonds_changed": {"broken": {"Zr–O": 1}, "made": {"Al–O": 1, "Zr–O": 1}}, "neighbours_Å": "O 1.74, O 1.87, O 1.91, O 1.97, O 1.99, O 2.10", "guest's_Bader_charge_e": 2.01, "cell's_moment_μB": 2.0, "guest's_Hirshfeld_moment_μB": 1.86, "highest_filled_level": {"over_the_film's_valence_edge_eV": -0.58, "share_on_the_guest": 0.59}, "lowest_empty_level": {"over_the_film's_valence_edge_eV": 0.69, "share_on_the_guest": 0.64}, "atoms_within_3.6_Å_of_the_guest_xyz": "O -1.65 -0.54 -0.13; O 1.14 -1.46 -0.25; O -0.18 0.49 -1.84; O -0.01 -0.51 1.90; O -0.27 1.81 0.79; O 1.81 0.95 -0.45; Al 0.95 -1.95 1.47; Al 0.47 1.30 2.40; Zr 0.45 2.48 -1.37; Zr -2.20 0.69 -2.14; O 2.22 0.99 2.17; Zr -2.11 -2.11 1.48; O -1.63 2.60 -1.32; Zr 3.09 -0.75 -1.09; O -0.25 -3.15 1.40; O -0.22 -1.89 -3.00"}, "cell 2": {"from_its_crystal_eV": 0.23, "charge_correction_in_that_eV": 1.38, "film's_bonds_changed": {"broken": {"Al–O": 2, "Zr–O": 8}, "made": {"Al–O": 3, "Zr–O": 8}}, "neighbours_Å": "O 1.81, O 1.85, O 1.87, O 1.98, O 2.07, O 2.12", "guest's_Bader_charge_e": 2.1, "cell's_moment_μB": 2.0, "guest's_Hirshfeld_moment_μB": 1.91, "highest_filled_level": {"over_the_film's_valence_edge_eV": -0.67, "share_on_the_guest": 0.51}, "lowest_empty_level": {"over_the_film's_valence_edge_eV": 0.41, "share_on_the_guest": 0.66}, "atoms_within_3.6_Å_of_the_guest_xyz": "O -1.24 1.25 0.42; O 0.96 0.97 -1.25; O -0.64 -1.46 0.99; O 1.08 0.27 1.63; O 1.63 -1.22 -0.36; O -1.39 -0.14 -1.60; Al -2.48 1.05 -0.88; Zr 0.67 -2.94 0.40; Zr 2.77 0.05 -1.86; Zr 0.29 -1.18 3.15; Al 1.20 2.57 -1.93; Zr 3.15 -0.79 1.16; Zr -1.74 1.97 2.30; O 3.27 1.17 0.42; Al -1.25 -0.70 -3.25; Zr 1.98 2.10 2.10"}}}}, "doubts": ["Some of these results are doubtful; see the notes after them."], "notes_on_the_results": {"doubts": ["At charge 0 in cell 1, the program questions the state or energy in r²SCAN, r²SCAN+rVV10 and PBEsol (unconfirmed_state).", "At charge 0 in cell 2, in r²SCAN, r²SCAN+rVV10, PBEsol, HSE06 and DD-PBE0, an electron lies in the film, away from the guest.", "At charge +1 in cell 2, in r²SCAN, r²SCAN+rVV10, PBEsol, HSE06 and DD-PBE0, an electron lies in the film, away from the guest."]}, "run_times": ["the guest's starting places, by geometry alone, 2 runs: 7 to 8 s each on 4 vCPUs (AMD EPYC 9755).", "relaxations with a learned potential, and not DFT, 20 runs (111 atoms): 5 to 19 s each on one shared H100.", "relaxations at each charge, in r²SCAN at the searches' cutoff, in our DFT code, 2 runs (111 atoms): 199 to 293 s each on one H100.", "relaxations at each charge, in r²SCAN at the searches' cutoff, in our DFT code, 10 runs (111 atoms): 642 to 2,357 s each on 4 vCPUs (AMD EPYC 9755).", "single points in r²SCAN, then r²SCAN+rVV10, then PBEsol, with the search for lower states, in our DFT code, 12 runs (110 to 111 atoms): 90 to 634 s each on 8 vCPUs (AMD EPYC, AMD EPYC 9755).", "single points in HSE06, then DD-PBE0, with the search for lower states, in our DFT code, 2 runs (110 atoms): 14 to 20 s each on one H200.", "relaxations of the film with the guest taken out, in r²SCAN at the searches' cutoff, in our DFT code, 5 runs (110 atoms): 112 to 462 s each on 4 vCPUs (AMD EPYC 9755).", "single points in r²SCAN, with the search for lower states, in our DFT code, 5 runs (110 atoms): 117 to 372 s each on 8 vCPUs (AMD EPYC 9755).", "single points in HSE06, then DD-PBE0, with the search for lower states, in our DFT code, 10 runs (111 atoms): 25 to 44 s each on one H100.", "the free atom in r²SCAN, in our DFT code (1 atoms): 26 s on 8 vCPUs (AMD EPYC).", "the free atom in r²SCAN+rVV10, in our DFT code (1 atoms): 35 s on 8 vCPUs (AMD EPYC).", "the free atom in PBEsol, in our DFT code (1 atoms): 19 s on 8 vCPUs (AMD EPYC).", "the free atom in HSE06, in our DFT code (1 atoms): 29 s on 8 vCPUs (AMD EPYC).", "the free atom in DD-PBE0, in our DFT code (1 atoms): 46 s on 8 vCPUs (AMD EPYC 9755).", "the guest's own crystal, relaxed in r²SCAN, in our DFT code (2 atoms): 11 s on 8 vCPUs (AMD EPYC).", "the guest's own crystal, relaxed in r²SCAN+rVV10, in our DFT code (2 atoms): 11 s on 8 vCPUs (AMD EPYC).", "the guest's own crystal, relaxed in PBEsol, in our DFT code (2 atoms): 16 s on 8 vCPUs (AMD EPYC)."]}